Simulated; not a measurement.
{"formula": "EuCuO2", "space_group": "R-3m", "property": "surface energy and work function", "of": {"face": "(1 0 -1 1)", "terminations": ["half a plane of O, with Cu at 0.33 Å beneath it as cut", "half a plane of O, with Eu at 1.23 Å beneath it as cut"]}, "method": {"name": "r²SCAN on a slab", "program": "dft", "known_error": "In our r²SCAN tests on four faces of Fe and Ni, work functions were 0.25 to 1.0 eV too low, and Fe's mean surface energy matched measurement; other magnets' are untested."}, "notes": ["The slab was started in the crystal's magnetic order, and no other was tried at the face.", "Its f electrons can settle in other orbitals than the crystal's, which isn't checked directly. In our tests that moved a metal's surface energy by about 0.1 J/m², and made an oxide's far too high.", "The surface stress is rough: in our test on one face of a metal, it went from 0.8 to 1.9 N/m with the mesh and the thickness.", "The moments are sizes, for each element's outermost atoms, however deep those lie. Each is within a sphere whose radius is about 0.4 of its atom's shortest bond, so a change in that bond at the face changes the value by that alone.", "The cut leaves half of one plane on each side, and a face that ends in a whole plane can have very different values.", "The cut breaks 11.9 Eu–O (2.35 Å) and 2.4 Cu–O (1.79 Å) bonds per nm², for the two new faces together.", "The slab's two sides differ, so its energy and stress are their means, and any pair of numbers is in the order of the terminations.", "The slab is bare and stoichiometric. A learned potential (PET-OMat) chose its cut and starting positions, from which r²SCAN relaxed it, with its middle held. A reconstruction may have been missed, and no other thickness was tried.", "The remaining notes are on the crystal's structure and ground state.", "r²SCAN can make the volume of a compound of divalent Eu 5% too small. It also binds trivalent Eu too weakly, by about 0.6 eV for each Eu atom beyond its usual error, in our test against measurement.", "r²SCAN can choose the wrong magnetic order in a metal."], "caution": "Some of these results are doubtful; see the notes after them.", "values": {"mean_surface_energy_J_per_m2": 1.2, "work_function_eV": [5.41, 3.71], "mean_tensile_surface_stress_averaged_over_directions_N_per_m": 0.2, "outer_atoms_move_out_from_slab_middle_A": [{"O": -0.66}, {"O": -0.09}], "moment_within_spheres_of_topmost_atoms_μB": [{"Eu": 6.07}, {"Eu": 6.11}], "their_moment_within_spheres_in_the_crystal_μB": [{"Eu": 6.06}, {"Eu": 6.06}]}, "structure": {"cell": {"a": 3.667, "c": 16.865}, "sites": [["Eu", "3a", 0, 0, 0], ["Cu", "3b", 0, 0, 0.5], ["O", "6c", 0, 0, 0.394]], "relaxed_in": "r²SCAN", "starting_structure": "a measured one from the Crystallography Open Database", "slab": {"atoms": 32, "thickness_A": 12.5, "surface_cell": {"a": 6.01, "b": 7.33, "gamma": 72.2}}}, "ground_state": {"method": "r²SCAN", "program": "dft", "energy_above_hull_meV_per_atom": 0, "magnetic_order": "ferromagnetic", "kind_of_order_is_decided_in_this_method": false}, "notes_on_the_results": {"notes": ["Relaxing forms new Cu–O bonds of 1.83 Å in place of severed ones.", "It moves O atoms by up to 1.5 Å, so the values are of a face that has rearranged, and may no longer end as it was cut.", "Another cut of this face gives 1.28 J/m².", "The remaining notes are on the crystal's structure and ground state.", "Its Eu has a moment of about 6 μB, which marks it as trivalent, or nearly so. The real trivalent ion has no moment in its ground state, since its orbital moment, which is left out here, cancels its spin. r²SCAN also puts its one empty majority-spin 4f level at or just above the Fermi level, which closes any real gap or makes it far too narrow.", "The magnetic order is undecided, since the lowest states are too close to rank with confidence.", "r²SCAN puts europium's filled 4f states too high, which often closes a gap, and then makes its magnetic order unreliable. In that functional the crystal's electrons nearly fill whole bands, so the real one may well be a semiconductor."]}, "run_times": {"this_property": ["The learned potential PET-OMat, first guess at the structure, which DFT may not use (4 atoms): 19 s on 4 vCPUs (Intel Xeon).", "The learned potential PET-OMat, screening and relaxations of candidate slabs, 3 runs (at most 96 atoms): from 53 s (1 face) to 3.6 min (12 faces) on 16 vCPUs (AMD EPYC), summing to 5.4 min.", "r²SCAN relaxation in a fixed cell, 4 runs (spin-polarised, cell with vacuum): from 29 s (16 atoms, 60 k-points, 4 steps) to 3.3 min (32 atoms, 30 k-points, 5 steps) on 16 vCPUs (AMD EPYC), summing to 7.7 min.", "r²SCAN single point, 6 runs (spin-polarised): from 31 s (16 atoms, 135 k-points, cell with vacuum) to 5.0 min (32 atoms, 72 k-points, cell with vacuum) on 16 vCPUs (AMD EPYC), summing to 12 min.", "r²SCAN single point (4 atoms, 2,970 k-points, spin-polarised): 2.0 min on 4 vCPUs (AMD EPYC).", "Together these used 6.8 vCPU-hours.", "These runs were for 4 cuts of its faces together."]}}